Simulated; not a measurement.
{"formula": "Cs2AgBiBr6", "space_group": "Fm-3m", "property": "band gap", "method": {"name": "HSE06, without phonons or spin–orbit coupling, but for the values that name the coupling", "program": "dft", "known_error": "In our tests on 56 compounds of Tl, Pb or Bi, HSE06 without spin–orbit coupling missed the measured gap by 0.5 eV on average, and was usually too wide."}, "notes": ["HSE06's band edges were sought on its k-mesh, at points where the ground state's bands lie at or near their edges, and where its own levels pointed to a narrower gap. So a place that symmetry doesn't fix is usually taken from those bands, and is only rough.", "The change that spin–orbit coupling makes to the gap is from HSE06 made self-consistent with it.", "In our tests on 16 gaps under 4 eV, HSE06 with the coupling was 0.2 eV narrower than measured on average, and it can be 1 eV narrower in an ionic crystal.", "Coordinates of k are in the reciprocal axes of the conventional cell."], "values": {"band_gap_eV": 2.07, "gap_type": "indirect", "valence_top_at": "X", "conduction_bottom_at": "L", "least_direct_gap_eV": 3.2, "least_direct_gap_at": "near k = (0.73, 0.52, 0.26)", "band_gap_with_spin_orbit_eV": 1.75, "least_direct_gap_with_spin_orbit_eV": 2.37}, "measured": ["The measured optical gap is 1.87 eV, an indirect gap, at room temperature, from the optical absorption onset, taken here to be of the form with space group Fm-3m (Schade et al., 2019).", "Another published value of the optical gap is 2.25 eV, an indirect gap, at an unstated temperature, from a Tauc plot of absorbance, on a film, taken here to be of the form with space group Fm-3m (Li et al., arXiv:2007.00388, 2020).", "A measured optical gap includes the effect of vibrations, which usually narrow it, by as much as 1 eV in the widest gaps. The exciton's binding lowers it too, and only some calculations include that. It can lie above a calculated one where the gap is indirect or forbidden, or where it is read from a Tauc plot, which depends on the kind of transition that is assumed.", "Measured: band gap 1.9 eV (double perovskite).", "Measured: band gap 1.95 eV (double perovskite, diffuse reflectance).", "Measured: band gap 1.95 eV (double perovskite).", "Measured on Cs2AgBiBr6 (Fm-3m): smallest direct gap 2.5 eV (film, optical absorption)."], "structure": {"cell": {"a": 11.236}, "sites": [["Cs", "8c", 0.25, 0.25, 0.25], ["Ag", "4a", 0, 0, 0], ["Bi", "4b", 0.5, 0.5, 0.5], ["Br", "24e", 0.2472, 0, 0]], "relaxed_in": "r²SCAN+rVV10", "starting_structure": "a calculated one from the Materials Project"}, "ground_state": {"method": "r²SCAN+rVV10", "program": "dft", "energy_above_hull_meV_per_atom": 0, "band_gap_eV": 1.6, "band_gap_with_spin_orbit_eV": 1.32, "magnetic_order": "none"}, "run_times": {"this_property": ["HSE06 single point with band energies, 2 runs (10 atoms): 14 s (16 k-points, bands at 2 k-points) and 19 s (3×3×3 k-mesh, bands at 4 k-points) on 16 vCPUs (AMD EPYC).", "HSE06+SOC single point with band energies (10 atoms, 16 k-points, bands at 2 k-points): 89 s on 16 vCPUs (AMD EPYC).", "Together these used 33 vCPU-minutes."]}}